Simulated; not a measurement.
{"formula": "Sr2Pd6Ge", "space_group": "C2/m", "property": "electric field gradients and quadrupole couplings", "method": {"name": "r²SCAN", "program": "our DFT code", "known_error": "In our tests on 74 crystals, 83 quadrupole couplings of various elements lay typically 10% from the measured ones, and within 25% four times in five, though small ones can be far off."}, "notes": ["The gradients are for atoms at rest. Vzz is the tensor's principal value of largest size. A coupling is the size of eQVzz/h, for the isotope's tabulated quadrupole moment Q (Stone, IAEA, INDC(NDS)-0833, 2021). A site's number counts its element's sites in the structure's order."], "caution": "Some of these results are doubtful; see the notes after them.", "structure": {"cell": {"a": 10.046, "b": 5.778, "c": 6.14, "beta": 105.5}, "sites": [["Sr", "4i", 0.3617, 0, 0.1692], ["Pd", "4i", 0.1155, 0, 0.6893], ["Pd", "8j", 0.1385, 0.2543, 0.3127], ["Ge", "2a", 0, 0, 0]], "relaxed_in": "r²SCAN", "starting_structure": "a calculated one from the Alexandria database"}, "values": {"sites": {"Sr": {"Vzz_1e21_V_per_m2": 1.3, "asymmetry": 0.14, "isotope": "87Sr", "quadrupole_coupling_size_MHz": 9.6, "highest_NQR_line_MHz": 1.6}, "Pd1": {"Vzz_1e21_V_per_m2": -6.96, "asymmetry": 0.71, "isotope": "105Pd", "quadrupole_coupling_size_MHz": 111, "highest_NQR_line_MHz": 30.9}, "Pd2": {"Vzz_1e21_V_per_m2": -9.16, "asymmetry": 0.49, "isotope": "105Pd", "quadrupole_coupling_size_MHz": 146, "highest_NQR_line_MHz": 42.1}, "Ge": {"Vzz_1e21_V_per_m2": -8.54, "asymmetry": 0.21, "Vzz_axis": "along c", "isotope": "73Ge", "quadrupole_coupling_size_MHz": 40.5, "highest_NQR_line_MHz": 6.72}}}, "ground_state": {"method": "r²SCAN", "program": "our DFT code", "energy_above_hull_meV_per_atom": 24, "magnetic_order": "none"}, "notes_on_the_results": {"notes": ["By Löwdin's projections, Ge's p orbital along the axis of Vzz holds 1.00 electrons, and the two across it 0.86 each on average. These counts move charge from anions to cations, so they compare only between sites with like neighbours, and to about 0.03 electron. In our tests an imbalance of under 0.2 electron followed the gradient poorly.", "The gradient at Pd1 and Pd2 is what is left of large parts that cancel. In our repeats of gradients over 0.3 × 10²¹ V/m² that passed our other checks, our DFT code's and VASP's sizes differed by over a quarter at 3 of 36 sites of Pd and 12 of 55 of Pt.", "At Sr, Pd1 and Pd2, a coarser mesh of k-points may change the gradient by up to a quarter, or by 0.04 × 10²¹ V/m² where it is small.", "The remaining notes are on the crystal's structure and ground state.", "The crystal lies 24 meV per atom above another structure of this formula, one built by analogy with a form of Ac₂Pd₆Ge, in space group Fm-3m."]}, "run_times": {"this_property": ["Our DFT code, r²SCAN single point with electric field gradients, 2 runs (9 atoms): 23 s (1,089 k-points) and 39 s (2,352 k-points) on 16 vCPUs (AMD EPYC).", "Our DFT code, r²SCAN single point (9 atoms, 540 k-points): 18 s on 16 vCPUs (AMD EPYC).", "Together these used 21 vCPU-minutes."]}}